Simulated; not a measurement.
{"formula": "RaCu3O4", "space_group": "Cmmm", "property": "relaxed structure and formation energy", "method": {"name": "r²SCAN", "program": "dft", "known_error": "On oxides and halides in our tests, it missed measured formation enthalpies by 0.07 eV per atom and volumes by 1% on average."}, "notes": ["A learned potential took the relaxation's first steps, and DFT finished it. No distortion of lower symmetry was looked for, except any that an order of spins or orbitals brings, so the crystal may be unstable against one.", "The values with spin–orbit coupling rest on a further run, with no atom moved and the spins started along c. All the others leave it out.", "The hull is built from a list of measured and predicted phases of these elements, in the same method. Most of those were relaxed by a learned potential and then loosely by DFT, which in a few left the potential's cell as it was.", "In our tests the cohesive energies of 22 transition metals missed by 0.4 eV per atom on average, and a compound carries its elements' errors in proportion.", "A label such as Cu1 counts that element's sites, in the structure's order.", "The formation energy is relative to bcc Ra, fcc Cu and O₂ molecules.", "Our list of phases has no other structure of this formula, so none was compared.", "Nearly all the compounds of Ra from which the hull is built are copies of like elements' compounds, so a missing competing phase is likelier than usual.", "Radium has no stable isotope, so this crystal is radioactive.", "Its gap is called direct or indirect in the zone of the magnetic cell, which is twice as large as the crystal's primitive cell and folds its bands.", "r²SCAN can choose the wrong magnetic order, or give one to a crystal that really has none."], "caution": "Some of these results are doubtful; see the notes after them.", "structure": {"cell": {"a": 5.529, "b": 10.987, "c": 4.164}, "sites": [["Ra", "2a", 0, 0, 0], ["Cu", "2c", 0.5, 0, 0.5], ["Cu", "4j", 0, 0.2469, 0.5], ["O", "8q", 0.2409, 0.3713, 0.5]], "relaxed_in": "r²SCAN", "before_relaxation": {"source": "a guess, made by putting other elements into another crystal's structure, with its cell estimated from like compounds, by learned potentials and a fit to DFT's volumes", "space_group": "Cmmm", "cell": {"a": 5.528, "b": 11.057, "c": 4.114}, "sites": [["Ra", "2a", 0, 0, 0], ["Cu", "2c", 0.5, 0, 0.5], ["Cu", "4j", 0, 0.2476, 0.5], ["O", "8q", 0.2447, 0.3705, 0.5]]}}, "values": {"formation_energy_eV_per_atom": -1.259, "energy_above_hull_meV_per_atom": 1, "cohesive_energy_eV_per_atom": 4.32, "band_gap_eV": 0.64, "gap_is_direct": false, "least_direct_gap_eV": 0.82, "density_g_per_cm3": 6.31, "volume_Å3_per_atom": 15.81, "magnetic_order": "antiferromagnetic", "kind_of_order_is_decided_in_this_method": false, "net_moment_μB_per_formula_unit": 0.0, "formation_energy_with_spin_orbit_eV_per_atom": -1.259, "band_gap_with_spin_orbit_eV": 0.63, "dimensions_of_bonding": 3, "is_polar": false, "nearest_neighbours_Å": {"Cu–O": 1.91, "Ra–O": 2.9}, "neighbours": {"Ra": "8 O at 2.90 Å", "Cu1": "4 O at 1.94 Å [CuO₄ square, angles 87 to 93°]", "Cu2": "4 O (2 at 1.91 and 2 at 1.93 Å) [CuO₄ square, angles 88 to 96°]", "O": "3 Cu (1 at 1.91, 1 at 1.93 and 1 at 1.94 Å) and 2 Ra at 2.90 Å"}, "shortest_distances_of_other_pairs_Å": {"Cu–Cu": 2.77, "Ra–Cu": 3.42}, "lowest_mixture_of_other_formulas": [{"formula": "CuO", "space_group": "C2/c", "share_of_atoms": 0.5, "formation_energy_eV_per_atom": -0.771, "structure_is_from": "the Materials Project"}, {"formula": "RaCuO2", "space_group": "Cmcm", "share_of_atoms": 0.5, "formation_energy_eV_per_atom": -1.75, "structure_is_by_analogy": true}], "energy_above_that_mixture_meV_per_atom": 1}, "notes_on_the_results": {"notes": ["Through its 8 O, Ra shares faces with 2 Ra, edges with 8 Cu, and corners with 8 Cu. Through its 4 O, Cu1 shares edges with 4 Ra and 2 Cu, and corners with 4 Cu (Cu–O–Cu 176°). Through its 4 O, Cu2 shares edges with 2 Ra and 3 Cu, and corners with 4 Ra and 2 Cu (Cu–O–Cu 176°).", "The relaxed crystal is itself among the listed phases, one built by analogy with a form of BaCu₃O₄.", "The magnetic order is undecided, since the lowest states are too close to rank with confidence.", "The gap depends on the order: in r²SCAN and on the same k-points, another state, with a net moment of 1.0 μB per formula unit, has a gap that is 0.16 eV narrower.", "Without a U, the gap in r²SCAN of a compound with moments on an open d shell can be several times too narrow."]}, "run_times": {"relaxation_and_ground_state": ["The learned potential PET-MAD, first guess at the structure, which DFT may not use (8 atoms): 13 s on 4 vCPUs (Intel Xeon).", "r²SCAN single point, 21 runs: from 10 s (8 atoms, 90 k-points, light settings) to 5.1 min (16 atoms, 45 k-points, spin-polarised, light settings) on 4 vCPUs (Intel Xeon), summing to 25 min.", "r²SCAN single point, 3 runs (16 atoms, spin-polarised): from 31 s (180 k-points) to 52 s (72 k-points, light settings) on 16 vCPUs (Intel Xeon), summing to 2.0 min.", "r²SCAN relaxation, 2 runs (spin-polarised): 40 s (8 atoms, 160 k-points, 6 steps) and 71 s (16 atoms, 180 k-points, 5 steps) on 16 vCPUs (Intel Xeon).", "r²SCAN single point with band energies, 2 runs (16 atoms, 180 k-points, spin-polarised): 41 s (bands at 29 k-points) and 69 s (bands at 118 k-points) on 16 vCPUs (Intel Xeon).", "r²SCAN single point with band energies (16 atoms, 45 k-points, bands at 10 k-points, spin-polarised): 63 s on 4 vCPUs (Intel Xeon).", "r²SCAN+SOC single point with band energies (16 atoms, 45 k-points, bands at 10 k-points): 2.2 min on 16 vCPUs (Intel Xeon).", "Together these used 3.9 vCPU-hours."]}}